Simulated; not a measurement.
{"formula": "AuF5", "space_group": "C2/c", "property": "plasma frequency and Fermi velocity", "method": {"name": "r²SCAN+rVV10", "program": "The DFT code and BoltzTraP2 26.3.1", "known_error": "In our tests on 28 metals, its plasma frequencies missed the measured ones by 13% in the median and were mostly too high, most of all in the magnets Fe and FeSn, at 1.7 and 2.6 times the measured."}, "notes": ["BoltzTraP2 interpolated the bands from 16773 irreducible k-points. The sums over the Fermi surface are at 300 K, without spin–orbit coupling. The plasma frequency is Drude's, unscreened. All electrons are taken to have one mean free path λ, which isn't calculated. Correlations that make electrons heavier are left out.", "These are the figures of the magnetic order that is given, and can change much with that order.", "The remaining notes are on the crystal's structure and ground state.", "Without a U, r²SCAN+rVV10 can turn an insulating oxide or halide with moments into a metal.", "r²SCAN+rVV10 can give a metal moments that are too large, or that the real one lacks, and can choose the wrong order."], "caution": "Some of these results are doubtful; see the notes after them.", "structure": {"cell": {"a": 7.386, "b": 6.37, "c": 7.999, "beta": 119.98}, "sites": [["Au", "4a", 0, 0, 0], ["F", "4e", 0, 0.0533, 0.25], ["F", "8f", 0.0613, 0.2855, -0.0153], ["F", "8f", 0.2117, 0.4342, 0.3592]], "relaxed_in": "r²SCAN+rVV10", "starting_structure": "a calculated one from the Alexandria database"}, "values": {"plasma_frequency_eV": 2.9, "rms_fermi_velocity_1e5_m_per_s": 3.32, "resistivity_times_mean_free_path_1e-16_ohm_m2": 29.3, "lowest_plasma_frequency_eV": 0.83, "highest_plasma_frequency_eV": 4.86, "resistivity_times_mean_free_path_along_best_axis_1e-16_ohm_m2": 13.5, "resistivity_times_mean_free_path_along_worst_axis_1e-16_ohm_m2": 85.6, "spin_polarisation_of_current_percent": 22}, "ground_state": {"method": "r²SCAN+rVV10", "program": "dft", "energy_above_hull_meV_per_atom": 85, "magnetic_order": "ferromagnetic", "kind_of_order_is_decided_in_this_method": false}, "notes_on_the_results": {"notes": ["The plasma frequency is 4.86 eV along c, 0.98 normal to the bc plane and 0.83 along b, with a root mean square of 2.90.", "The resistivity times λ is 13.5 × 10⁻¹⁶ Ω m² at 6° from c, 60.1 at 6° from the normal to the bc plane and 85.6 along b, with a harmonic mean of 29.3.", "The mean plasma frequency is 2.27 eV for the majority spin and 1.81 eV for the minority spin, which add in squares. In these sums the two spins have 0.04 and 0.36 states per eV and atom, with root-mean-square velocities of 8.08 and 2.19 × 10⁵ m/s. With one relaxation time, the current's spin polarisation is 22%, in favour of the majority spin.", "Its free electrons move almost only along one direction. Such a metal often opens a gap by a Peierls distortion, which needs a larger cell or less symmetry than the relaxation allows.", "The remaining notes are on the crystal's structure and ground state.", "The crystal lies 85 meV per atom above another structure of this formula, one built by analogy with a form of PtF₅, in space group P2_1/c.", "Another structure of this formula, a measured one (COD 1510145) in space group Pnma, lies 74 meV per atom below the crystal.", "The magnetic order is undecided, since the lowest states are too close to rank with confidence.", "Spin–orbit coupling takes the ground state's density of states at the Fermi level from 0.47 to 0.59 per eV per atom."]}, "run_times": {"this_property": ["r²SCAN+rVV10 single point with band energies, 46 runs (12 atoms, 600 k-points, spin-polarised): from 19 s (bands at 320 k-points) to 82 s (bands at 763 k-points) on 16 vCPUs, summing to 24 min.", "BoltzTraP2, band interpolation and Boltzmann transport, 4 runs (12 atoms, 12 bands): from 8 s (134 irreducible k-points) to 45 s (2,713 irreducible k-points) on 4 vCPUs (AMD EPYC), summing to 74 s.", "BoltzTraP2, band interpolation and Boltzmann transport, 2 runs (12 atoms, 12 bands): 2.8 min (8,012 irreducible k-points) and 16 min (16,773 irreducible k-points) on 32 vCPUs.", "Together these used 16 vCPU-hours."]}}